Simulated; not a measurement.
{"formula": "CuGaF6", "space_group": "R-3", "property": "altermagnetism and spin splitting", "method": {"name": "r²SCAN", "program": "dft", "known_error": "Its classing of a given order agreed with a second analysis for all 137 antiferromagnets in our tests, so it is as sure as the calculated order and structure."}, "notes": ["The remaining notes are on the crystal's structure and ground state.", "r²SCAN can choose the wrong magnetic order, or give one to a crystal that really has none."], "caution": "The crystal's structure or ground state is in some doubt; see the notes after the results.", "values": {"is_altermagnet": false, "largest_spin_moment_within_a_sphere_μB": 1.24}, "structure": {"cell": {"a": 4.853, "c": 13.079}, "sites": [["Cu", "3a", 0, 0, 0], ["Ga", "3b", 0, 0, 0.5], ["F", "18f", 0.0009, 0.3669, 0.7501]], "relaxed_in": "r²SCAN", "starting_structure": "a calculated one, made by putting other elements into a structure from the Materials Project or the Crystallography Open Database and relaxing it with the learned potential PET-OMat"}, "ground_state": {"method": "r²SCAN", "program": "dft", "energy_above_hull_meV_per_atom": 21, "magnetic_order": "antiferromagnetic"}, "notes_on_the_results": {"notes": ["In the calculated order, spins are parallel out to 4.85 Å, and opposed in all of the Cu–Cu pairs at 5.18 Å and in all at 7.10 Å. The real crystal's pattern can be another.", "It isn't an altermagnet, since a translation takes one spin's atoms to the other's, which makes the two spins' bands the same at every k-point. None of the orders that were searched is one.", "The remaining notes are on the crystal's structure and ground state.", "Without a U, the gap in r²SCAN of a compound with moments on an open d shell can be several times too narrow."]}}